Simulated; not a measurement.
{"fragment": "Al(CH3CH(CH2)CH3)F2", "formula": "AlC4H9F2", "abbreviations": {"CH3CH(CH2)CH3": "isobutyl, C4H9"}, "face": "RhAl(110)", "about": "Part of a network of reactions for the thermal atomic layer deposition of RhAl on itself. The slab was cut from the crystal at rev-vdW-DF2's lattice (a = 2.990 Å), and is 6.4 Å thick, with its lowest 50% of atoms held and Al and Rh outermost. In rev-vdW-DF2 it had the lowest surface energy of 8 endings of 5 low-index faces that aren't polar, each in its smallest cell, at chemical potentials midway between those of the film's equilibria with its two neighbouring solids. In rev-vdW-DF2's tests of this slab with Cl, CO and an adatom, a finer k-mesh than the energies' moved an energy of adsorption by up to 0.04 eV (2.3%), a wider cell (where the site was the same) by 0.009 eV (0.5%), and more held layers by 0.06 eV (3.7%), where the percentages are of those energies' mean size.", "method": "Plane-wave PAW DFT. rev-vdW-DF2 made the structures and vibrations, from starts that learned potentials proposed, and r²SCAN+rVV10, optB88-vdW and RPBE are single points on those structures. optB88-vdW is close kin to rev-vdW-DF2, so their agreement shows little, and RPBE has no dispersion, so it binds large fragments too weakly. A star marks what is adsorbed. Each fragment is alone in its cell on a clean face, where a film that grows is crowded and rough. Energies are electronic, with no zero-point energy unless they say so. The slab is Al32Rh32, with its lowest 32 atoms held, in a cell of 1.01 nm² by 25 Å, with a dipole correction. Its k-mesh is 2×2 shifted for structures and 3×3 for energies, which are extrapolated from a Gaussian smearing of 0.2 eV. Each energy had a search for lower electronic states. rev-vdW-DF2's also tested for a magnet, and the other methods have spin only where it found one. Free molecules and solids were relaxed in rev-vdW-DF2 too, in cells and meshes of their own, and each method has one cutoff for them and the slab. Atoms count as bonded within 1.22 times the sum of their covalent radii plus 0.1 Å, and hollows of different stacking aren't told apart. Wavenumbers are with the slab held still, so by the reduced mass the stretch of a bond to one of its atoms is too low, by up to about half where that atom is much the lighter.", "search": "The learned potential PET-MAD relaxed 112 starts, which were made by docking it at random sites. It then tried 96 changes to the lowest. Another learned potential relaxed 144 more starts. DFT relaxed 5 of the proposed structures.", "known_errors": ["Against 9 binding energies of H, O and small molecules on Ru, Rh and Ir, derived from measurements, the mean absolute error was 0.33 eV (29% of the mean size) in rev-vdW-DF2, 0.49 (43%) in r²SCAN+rVV10, 0.33 (29%) in optB88-vdW and 0.29 (25%) in RPBE. In rev-vdW-DF2, all of them were too strong. RPBE's error is mostly that of NH₃ and two alkanes, which it binds too weakly or not at all. In rev-vdW-DF2, 7 differences between them of over 0.2 eV (0.61 on average) were 25% off, and 100% had the right sign. So rev-vdW-DF2 missed our pass mark (0.2 eV and 25%, with differences under 50% off and 85% right in sign). Trends between faces are barely tested. No measured case had a halogen, a precursor or a large ligand, or was on Mo or a compound.", "In all 26 whole reactions that were checked against tabulated enthalpies (of metal halides, carbonyls and RuO₄), all four methods put the way from the gaseous precursor to the film too far uphill, by a mean 1.6 to 1.9 eV a molecule (47% to 57% of the mean size). Their spread doesn't show this error, and how it's shared among the steps is unknown.", "A random 75 early fragments were searched again, about three times as hard and from another seed. In rev-vdW-DF2 that found a state over 0.1 eV lower (3% of a mean formation energy) in 6 of them, by at most 0.8 eV. The larger ones among them had had about 50 to 65 starts on PET-MAD, where later ones have 112."], "adsorption_energy_eV": {"reaction": "Al(CH3CH(CH2)CH3)F2(g) → Al(CH3CH(CH2)CH3)F2*", "rev-vdW-DF2": -2.01, "r²SCAN+rVV10": -2.28, "optB88-vdW": -2.14, "RPBE": -1.0, "range": "1.28 eV, 69% of their mean size (0.27 eV without RPBE)", "signs": "agree"}, "formation_energy_eV": {"reaction": "Al(solid) + 4 CH4(g) + 2 HF(g) → Al(CH3CH(CH2)CH3)F2* + 4.5 H2(g)", "rev-vdW-DF2": -2.13, "r²SCAN+rVV10": -2.12, "optB88-vdW": -2.56, "RPBE": -0.39, "range": "2.17 eV, 121% of their mean size (0.44 eV without RPBE)", "signs": "agree"}, "desorption": {"about": "Whole, by detailed balance with an ideal gas, assuming that every collision sticks with no barrier, on 15 sites a nm². It may react sooner. The adsorbate's atoms vibrate harmonically on a rigid slab, with imaginary modes and those under 50 cm⁻¹ raised to that, which understates the entropy of what is loosely bound.", "°C": [200, 300, 400], "rev-vdW-DF2_zero_point_change_on_adsorbing_eV": 0.0, "free_energy_of_adsorption_at_10_Pa_eV": {"rev-vdW-DF2": [-0.59, -0.3, -0.02], "r²SCAN+rVV10": [-0.86, -0.57, -0.29], "optB88-vdW": [-0.72, -0.43, -0.15], "RPBE": [0.42, 0.71, 1.0]}, "log10_rate_constant_per_s": {"rev-vdW-DF2": [-2.5, 1.1, 3.6], "r²SCAN+rVV10": [-5.3, -1.2, 1.7], "optB88-vdW": [-3.8, 0.0, 2.7], "RPBE": [8.4, 10.1, 11.3], "range": [13.7, 11.3, 9.6], "range_without_RPBE": [2.8, 2.3, 1.9]}}, "in_rev-vdW-DF2": {"bonded": "Al to 2 Al and 1 Rh; F to 1 Al (×2)", "bonds_to_the_slab_Å": {"Al1–Rh(s)": [2.46], "Al1–Al(s)": [2.86, 2.88], "F15–Al(s)": [1.92], "F16–Al(s)": [1.91]}, "own_bonds_Å": {"Al1–C2": 1.96, "C2–C5": 1.54, "C5–C7": 1.53, "C5–C11": 1.53, "Al1–F15": 1.83, "Al1–F16": 1.84}, "bader_charge_e": -0.35, "bader_charges_e": {"Al1": 2.27, "C2": -0.68, "C5": 0.08, "C7": 0.03, "C11": 0.01, "F15": -0.95, "F16": -0.95}, "work_function_eV": {"clean": 5.05, "with_it": 4.92}, "d_band_centre_of_the_bonded_atoms_when_clean_eV": -1.61, "largest_move_of_a_slab_atom_Å": 0.24, "wavenumbers_cm-1": "17 50 73 89 99 121 160 195 203 230 243 269 281 321 360 382 419 470 488 651 666 801 895 932 939 990 1045 1140 1157 1179 1292 1300 1346 1364 1384 1423 1435 1447 1448 2794 2892 2904 2927 2943 2959 2987 2992 3002", "poses_and_their_eV_above_it_on_the_structures_mesh": [["Al to 2 Al and 1 Rh; F to 1 Al (×2)", 0.0], ["Al to 2 Al and 1 Rh; F to 1 Al (×2)", 0.06], ["Al to 2 Al and 1 Rh; F to 1 Al (×2)", 0.08], ["Al to 2 Al and 1 Rh; F to 1 Al (×2)", 0.17]], "structure_Å": "Al1 0.00 0.00 2.17; C2 -0.97 0.58 3.77; H3 -0.59 0.04 4.66; H4 -0.72 1.65 3.93; C5 -2.50 0.41 3.68; H6 -2.84 0.88 2.73; C7 -3.23 1.14 4.81; H8 -2.94 0.72 5.79; H9 -4.32 1.04 4.71; H10 -2.98 2.21 4.81; C11 -2.89 -1.07 3.64; H12 -2.45 -1.59 2.78; H13 -2.55 -1.58 4.55; H14 -3.99 -1.19 3.57; F15 1.79 0.39 2.14; F16 0.29 -1.81 2.10; Al(s) 2.08 0.43 0.23; Al(s) 0.34 -2.05 0.20; Rh(s) -0.54 0.42 -0.20"}, "run_times": ["a search for a fragment's poses with the learned potential PET-MAD (80 atoms): 499 s on 16 vCPUs (AMD EPYC).", "relaxations with a learned potential, and not DFT (80 atoms): 32 s on one shared H100.", "rev-vdW-DF2 relaxation of a slab, 6 runs (64 to 80 atoms): 21 to 291 s each on 16 vCPUs (AMD EPYC, Intel Xeon).", "rev-vdW-DF2 single point on a slab, with a search for lower electronic states, 3 runs (64 to 80 atoms): 12 to 345 s each on 16 vCPUs (AMD EPYC, Intel Xeon).", "r²SCAN+rVV10 single point on a slab, with a search for lower electronic states, 2 runs (64 to 80 atoms): 72 to 104 s each on 16 vCPUs (AMD EPYC).", "optB88-vdW single point on a slab, with a search for lower electronic states, 2 runs (64 to 80 atoms): 21 to 38 s each on 16 vCPUs (AMD EPYC).", "RPBE single point on a slab, with a search for lower electronic states, 2 runs (64 to 80 atoms): 18 to 28 s each on 16 vCPUs (AMD EPYC).", "rev-vdW-DF2 force constants of an adsorbate by finite differences in the DFT code, 3 runs (80 atoms): 338 to 804 s each on 16 vCPUs (AMD EPYC, Intel Xeon)."]}